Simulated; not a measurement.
{"material": "amorphous Ti₀.₈Si₀.₂O₂ on GaN", "family": "amorphous insulators on GaN and silicon carbide", "design": {"channel": "GaN", "host": "Ti", "guest": "Si", "share": 0.2, "nitrogen": 0}, "what": "one cell of amorphous Ti₀.₈Si₀.₂O₂", "formula": "Ti28O70Si7", "method": "Quenched from the melt with the learned potential PET-MAD, which also gave the vibrations, and relaxed with its cell in r²SCAN (our DFT code). The gap with vibrations is from one snapshot, so its difference from the gap at rest is noisy. A gap is at Γ. It passes over one filled level for every 20 anions, and up to as many empty ones that are spread over fewer than ten atoms. Our DFT code is version 0.2.0, and VASP is version 6.6.1, in our patched build r10. PET-MAD gives forces in two ways, as the gradient of its energy and by a quicker direct prediction, which needn't agree with it. This cell was quenched with the gradient, and the glasses in the method's own check against measurements with the direct forces. The optical permittivity is from r²SCAN in VASP.", "check_against_measurements": {"summary": "Barriers for holes were compared with 18 photoemission values from three groups, mostly of simple oxides on GaN. A change of insulator within one group's values was 0.63 eV off, against 1.03 eV for predicting no change, but among the metal oxides alone it was hardly better than predicting no change. Barriers for electrons failed the same check (1.6 eV off, no better than no change), and oxynitrides, the interface's own dipole and the other properties are unchecked.", "properties": {"barrier for holes": {"bar": "missed, with an error in a change of 0.63 eV, where 0.5 was allowed and predicting no change gives 1.03", "least_change_taken_as_resolved": "0.65 eV"}}, "failed": {"barrier for electrons": "an error in a change of 1.63 eV, against a bar of 0.50 and 1.60 for predicting no change"}}, "known_limit": "Against 12 measured cases on GaN and SiC, ten of this method's conduction edges were within about 0.8 eV, as often high as low. MgO's was about 3 eV too low, and that of an oxide of Al and Ti 1.5 eV too high. So a change in the barrier for electrons between insulators was no better than predicting none.", "caveats": ["By our own rule, a cell is partly crystallised if its cations' strongest Bragg peak is over half a perfect crystal's. Glassy ones have 0.15 to 0.4 of it, and some lie between.", "The hybrid's gaps of these glasses can miss those of real films by about 2 eV either way. Silica's is 9.9 eV against a measured 8.9 (Afanas'ev and Stesmans, 2000), and MgO's barriers on GaN are 2.3 eV for holes and 0.1 for electrons, against a measured 1.2 and 2.8 (Supardan and colleagues, 2019)."], "quench_ps": 13.8, "partly_crystallised": false, "density_g_cm3": 2.816, "optical_permittivity_zz": 3.623, "gap_ev": {"r2scan": 3.588, "hse06": 4.795, "dielectric_dependent_pbe0": 5.82, "dielectric_dependent_pbe0_with_vibrations": 5.485}, "cations": {"Si": {"anions_around": 4.0, "median_bond_angstrom": 1.627}, "Ti": {"anions_around": 4.893, "median_bond_angstrom": 1.875}}, "largest_force_left_ev_angstrom": 0.038, "structure_from_learned_potential": {"lattice_angstrom": [[11.637, 0.0, 0.0], [0.0, 11.637, 0.0], [0.0, 0.0, 11.637]], "sites_fractional": [["O", 0.1849, 0.9931, 0.6105], ["Ti", 0.2965, 0.8911, 0.6782], ["Ti", 0.2237, 0.572, 0.2763], ["O", 0.4733, 0.9573, 0.9533], ["Si", 0.0824, 0.9848, 0.7034], ["O", 0.4255, 0.9692, 0.6752], ["O", 0.1064, 0.2386, 0.5533], ["Si", 0.9511, 0.4594, 0.2565], ["O", 0.9749, 0.5172, 0.8696], ["O", 0.3994, 0.3669, 0.7653], ["Ti", 0.5039, 0.4796, 0.3021], ["O", 0.7958, 0.6951, 0.8265], ["O", 0.3725, 0.5662, 0.2466], ["Ti", 0.8269, 0.8756, 0.2803], ["O", 0.5752, 0.251, 0.6083], ["O", 0.6744, 0.8275, 0.2416], ["O", 0.9897, 0.3797, 0.151], ["O", 0.346, 0.1295, 0.2114], ["O", 0.1612, 0.4065, 0.003], ["Ti", 0.8593, 0.8344, 0.7624], ["O", 0.4735, 0.6222, 0.8677], ["O", 0.0218, 0.582, 0.2457], ["Ti", 0.4916, 0.577, 0.0226], ["O", 0.4257, 0.4329, 0.0008], ["O", 0.646, 0.5791, 0.9733], ["O", 0.7861, 0.5618, 0.5127], ["O", 0.7815, 0.1609, 0.7058], ["Ti", 0.7221, 0.2497, 0.9931], ["O", 0.3391, 0.1665, 0.5987], ["O", 0.9581, 0.3986, 0.3826], ["O", 0.0196, 0.0936, 0.7617], ["Ti", 0.7104, 0.12, 0.2604], ["Ti", 0.1589, 0.7811, 0.8996], ["Ti", 0.6245, 0.5872, 0.5347], ["O", 0.4436, 0.7245, 0.0476], ["O", 0.615, 0.7381, 0.5387], ["O", 0.6571, 0.1023, 0.9497], ["O", 0.4703, 0.3338, 0.264], ["Ti", 0.3381, 0.6331, 0.5256], ["O", 0.332, 0.559, 0.6595], ["Ti", 0.737, 0.5232, 0.1054], ["O", 0.6999, 0.1797, 0.3974], ["O", 0.2881, 0.3707, 0.5565], ["O", 0.2567, 0.207, 0.3925], ["O", 0.3167, 0.7801, 0.5688], ["O", 0.633, 0.4551, 0.4058], ["Ti", 0.5357, 0.8984, 0.2722], ["Si", 0.3029, 0.4251, 0.6844], ["O", 0.6126, 0.0459, 0.5906], ["O", 0.8607, 0.2062, 0.937], ["Ti", 0.87, 0.1089, 0.8163], ["Ti", 0.7068, 0.1909, 0.5656], ["O", 0.0366, 0.1758, 0.3385], ["O", 0.6775, 0.2262, 0.1517], ["Ti", 0.2448, 0.8677, 0.1772], ["Ti", 0.1825, 0.1407, 0.2697], ["O", 0.5885, 0.794, 0.8204], ["Ti", 0.6261, 0.6428, 0.8194], ["O", 0.0534, 0.6866, 0.0321], ["O", 0.1541, 0.2221, 0.1385], ["Ti", 0.6315, 0.8973, 0.5303], ["Ti", 0.4667, 0.3207, 0.8996], ["O", 0.8345, 0.9554, 0.8479], ["O", 0.1805, 0.415, 0.7511], ["O", 0.9034, 0.0956, 0.513], ["Ti", 0.7913, 0.4372, 0.4288], ["Ti", 0.9203, 0.649, 0.9268], ["O", 0.5836, 0.5332, 0.176], ["O", 0.8215, 0.3114, 0.5238], ["Si", 0.2456, 0.2408, 0.5251], ["O", 0.7741, 0.8679, 0.6293], ["O", 0.3923, 0.8631, 0.2202], ["Ti", 0.4726, 0.1934, 0.1854], ["Si", 0.1265, 0.3559, 0.1267], ["O", 0.4703, 0.5775, 0.4543], ["Si", 0.5214, 0.0843, 0.9342], ["Ti", 0.1293, 0.4903, 0.8756], ["Ti", 0.4764, 0.1252, 0.6561], ["O", 0.4636, 0.1885, 0.0195], ["O", 0.6173, 0.5587, 0.6864], ["O", 0.165, 0.7283, 0.2195], ["O", 0.1714, 0.9841, 0.2434], ["Ti", 0.4545, 0.8013, 0.9073], ["O", 0.8134, 0.4884, 0.2588], ["O", 0.5621, 0.0557, 0.2356], ["Ti", 0.8827, 0.9409, 0.5203], ["O", 0.7406, 0.9373, 0.4257], ["O", 0.9335, 0.7942, 0.1943], ["O", 0.1945, 0.63, 0.8708], ["O", 0.1903, 0.4269, 0.2297], ["Si", 0.0306, 0.7017, 0.1685], ["O", 0.9373, 0.8644, 0.4033], ["O", 0.2131, 0.8577, 0.0255], ["O", 0.6175, 0.3274, 0.8961], ["O", 0.4756, 0.1494, 0.8162], ["O", 0.7742, 0.3966, 0.0409], ["O", 0.1565, 0.909, 0.7957], ["O", 0.8272, 0.0191, 0.2256], ["Ti", 0.9777, 0.2321, 0.4658], ["O", 0.3247, 0.8028, 0.821], ["O", 0.2224, 0.5903, 0.4281], ["O", 0.8452, 0.6261, 0.0624], ["O", 0.9793, 0.9005, 0.654], ["O", 0.5143, 0.902, 0.4211], ["O", 0.9954, 0.7732, 0.8473]]}, "structure_after_r2scan": {"lattice_angstrom": [[11.646, 0.122, -0.028], [0.122, 11.597, 0.063], [-0.028, 0.063, 11.6]], "sites_fractional": [["O", 0.1831, 0.9926, 0.6076], ["Ti", 0.2971, 0.8915, 0.6769], ["Ti", 0.2222, 0.5698, 0.2786], ["O", 0.4759, 0.9563, 0.9584], ["Si", 0.0807, 0.9841, 0.7005], ["O", 0.4267, 0.9669, 0.6745], ["O", 0.1039, 0.2387, 0.5562], ["Si", 0.9516, 0.4613, 0.2583], ["O", 0.9771, 0.5166, 0.869], ["O", 0.3995, 0.364, 0.7627], ["Ti", 0.5039, 0.4809, 0.3018], ["O", 0.7977, 0.6952, 0.8242], ["O", 0.3707, 0.5665, 0.248], ["Ti", 0.8262, 0.8755, 0.2776], ["O", 0.5687, 0.2524, 0.606], ["O", 0.6746, 0.8274, 0.2416], ["O", 0.9901, 0.383, 0.1518], ["O", 0.3446, 0.132, 0.2125], ["O", 0.1648, 0.4077, 0.0063], ["Ti", 0.8604, 0.8346, 0.7615], ["O", 0.4762, 0.6209, 0.8631], ["O", 0.0221, 0.5832, 0.2482], ["Ti", 0.4925, 0.5756, 0.0181], ["O", 0.4268, 0.4318, 0.0], ["O", 0.6483, 0.5823, 0.9723], ["O", 0.7862, 0.5634, 0.5135], ["O", 0.7776, 0.1625, 0.7067], ["Ti", 0.7236, 0.2491, 0.994], ["O", 0.3347, 0.1667, 0.6075], ["O", 0.9592, 0.3989, 0.3845], ["O", 0.0175, 0.0939, 0.7578], ["Ti", 0.7108, 0.1211, 0.2611], ["Ti", 0.1576, 0.7794, 0.9002], ["Ti", 0.6245, 0.5888, 0.534], ["O", 0.4397, 0.7218, 0.0452], ["O", 0.6144, 0.7405, 0.5392], ["O", 0.6594, 0.1003, 0.9582], ["O", 0.4701, 0.3353, 0.2658], ["Ti", 0.3378, 0.6338, 0.5246], ["O", 0.3305, 0.5581, 0.6588], ["Ti", 0.737, 0.5237, 0.105], ["O", 0.6986, 0.1817, 0.3982], ["O", 0.2845, 0.3705, 0.5547], ["O", 0.256, 0.2008, 0.3967], ["O", 0.3172, 0.7814, 0.5668], ["O", 0.6344, 0.4552, 0.4062], ["Ti", 0.536, 0.9012, 0.2699], ["Si", 0.301, 0.4241, 0.6825], ["O", 0.6118, 0.0476, 0.5901], ["O", 0.8619, 0.2045, 0.9376], ["Ti", 0.8699, 0.1088, 0.8159], ["Ti", 0.7025, 0.1938, 0.5654], ["O", 0.0364, 0.1764, 0.34], ["O", 0.6799, 0.2297, 0.1534], ["Ti", 0.2455, 0.8662, 0.1771], ["Ti", 0.1807, 0.1385, 0.2723], ["O", 0.5884, 0.7957, 0.8172], ["Ti", 0.6281, 0.6441, 0.8171], ["O", 0.0558, 0.682, 0.0323], ["O", 0.1509, 0.22, 0.1393], ["Ti", 0.6319, 0.8994, 0.5287], ["Ti", 0.4677, 0.3201, 0.8987], ["O", 0.8346, 0.9554, 0.847], ["O", 0.1804, 0.4147, 0.7515], ["O", 0.9041, 0.0935, 0.5127], ["Ti", 0.7919, 0.4389, 0.4296], ["Ti", 0.921, 0.6477, 0.9274], ["O", 0.5828, 0.5319, 0.1739], ["O", 0.8201, 0.3107, 0.5242], ["Si", 0.2426, 0.2397, 0.5278], ["O", 0.7747, 0.8685, 0.6271], ["O", 0.3942, 0.8627, 0.2173], ["Ti", 0.4695, 0.1957, 0.1865], ["Si", 0.1268, 0.356, 0.1291], ["O", 0.4713, 0.5794, 0.4541], ["Si", 0.5245, 0.0827, 0.9385], ["Ti", 0.1315, 0.491, 0.8766], ["Ti", 0.4759, 0.1239, 0.6575], ["O", 0.463, 0.1884, 0.0197], ["O", 0.6186, 0.5574, 0.6853], ["O", 0.1656, 0.7273, 0.2197], ["O", 0.1716, 0.9817, 0.2456], ["Ti", 0.4556, 0.8022, 0.9062], ["O", 0.8138, 0.4918, 0.2597], ["O", 0.5623, 0.0595, 0.2346], ["Ti", 0.8824, 0.939, 0.5176], ["O", 0.7398, 0.9403, 0.423], ["O", 0.9346, 0.7971, 0.1891], ["O", 0.1986, 0.6294, 0.8706], ["O", 0.1908, 0.4233, 0.2338], ["Si", 0.0321, 0.702, 0.1681], ["O", 0.9358, 0.8594, 0.401], ["O", 0.2101, 0.8578, 0.0257], ["O", 0.6186, 0.3266, 0.8951], ["O", 0.4823, 0.1462, 0.8169], ["O", 0.775, 0.3962, 0.0418], ["O", 0.1556, 0.908, 0.7941], ["O", 0.8288, 0.0206, 0.2244], ["Ti", 0.976, 0.2315, 0.4676], ["O", 0.3256, 0.8036, 0.8212], ["O", 0.2206, 0.5907, 0.43], ["O", 0.847, 0.625, 0.0632], ["O", 0.9799, 0.8986, 0.6524], ["O", 0.5139, 0.9063, 0.4188], ["O", 0.9955, 0.7734, 0.8486]]}, "run_times": ["r²SCAN and HSE06 on the channel's crystal in our DFT code (4 atoms): 11 s on 16 vCPUs (Intel Xeon).", "melt and quench of the insulator on the channel with PET-MAD, 10 runs (282 atoms): 708 to 1,618 s each on 16 vCPUs (AMD EPYC, Intel Xeon).", "r²SCAN relaxation of the stack in our DFT code, 10 runs (372 atoms): 332 to 1,210 s each on 16 vCPUs (AMD EPYC, Intel Xeon).", "melt, quench and vibrations of the glass with PET-MAD, on its energy's gradient, 6 runs (105 atoms): 3,309 to 5,382 s each on 4 vCPUs (AMD EPYC, Intel Xeon).", "r²SCAN relaxation of the glass in our DFT code, 6 runs (105 atoms): 160 to 700 s each on 16 vCPUs (AMD EPYC).", "levels of the glass in our DFT code, once with HSE06 and twice with dielectric-dependent PBE0, 6 runs (105 atoms): 289 to 649 s each on 16 vCPUs (AMD EPYC, Intel Xeon)."]}